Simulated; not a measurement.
{"formula": "BiScF6", "space_group": "R-3", "property": "dielectric response", "method": {"name": "r²SCAN perturbation theory, at 0 K", "program": "dft", "known_error": "In our tests of r²SCAN on salts of Pb or Bi, without spin–orbit coupling, the static permittivity was typically 17% from the measured one and up to 68% (12 crystals), and no electronic permittivity under 10 was compared with a measurement."}, "notes": ["The indices and the reflectance, at normal incidence, hold well below the gap and above the vibrations, and the polarisability is by Clausius and Mossotti's relation. A single permittivity is a mean over directions, and the single index and the reflectance follow from the mean electronic permittivity. The principal indices are listed lowest first, and the birefringence is their spread.", "Tensors have x along a and y in the plane of a and b, and a Born tensor is that of the atom at its site's listed position, with a row for each direction of the field.", "The listed frequencies are harmonic, at Γ and transverse, with each degenerate set given once. Stability away from Γ wasn't calculated.", "The remaining notes are on the crystal's structure and ground state.", "Without spin–orbit coupling, the gap in r²SCAN of a compound of Pb, Bi or Po can be far wider than the real one, as it is in PbTe and Bi₂Te₃.", "With spin–orbit coupling a gap in r²SCAN is usually too narrow, so it needn't be nearer the real one than the gap without."], "structure": {"cell": {"a": 5.719, "c": 14.936}, "sites": [["Bi", "3a", 0, 0, 0], ["Sc", "3b", 0, 0, 0.5], ["F", "18f", 0.0215, 0.4123, 0.2451]], "relaxed_in": "r²SCAN", "starting_structure": "a calculated one from the Alexandria database"}, "values": {"static_permittivity": 9.99, "electronic_permittivity": 2.41, "ionic_permittivity": 7.57, "refractive_index": 1.55, "principal_refractive_indices": [1.548, 1.548, 1.565], "birefringence": 0.017, "reflectance_below_the_gap": 0.047, "electronic_polarisability_Å3_per_formula_unit": 10.8, "static_permittivity_tensor": [[9.56, 0, 0], [0, 9.56, 0], [0, 0, 10.8]], "electronic_permittivity_tensor": [[2.4, 0, 0], [0, 2.4, 0], [0, 0, 2.45]], "born_charges_e": [{"site": "Bi", "mean": 4.26, "tensor": [[4.21, -0.32, 0], [0.32, 4.21, 0], [0, 0, 4.36]]}, {"site": "Sc", "mean": 4.12, "tensor": [[4.04, 0.54, 0], [-0.54, 4.04, 0], [0, 0, 4.29]]}, {"site": "F", "mean": -1.4, "tensor": [[-1.78, -0.63, 1.02], [-0.56, -0.97, 0.54], [1.01, 0.55, -1.44]]}], "infrared_active_frequencies_cm-1": [98, 100, 139, 155, 257, 262, 382, 388], "permittivity_that_each_adds": [0.26, 0.4, 1.92, 1.36, 0.37, 0.88, 1.57, 0.82], "other_optical_frequencies_cm-1": [80, 161, 212, 237, 428, 576], "highest_polar_longitudinal_frequency_cm-1": 591}, "ground_state": {"method": "r²SCAN", "program": "dft", "energy_above_hull_meV_per_atom": 60, "magnetic_order": "none"}, "notes_on_the_results": {"notes": ["Of the 7.57 that the ions add to the mean permittivity, 1.92 comes from the vibration at 139 cm⁻¹ (kinetic energy 67% F, 22% Bi and 11% Sc), 1.57 from that at 382 cm⁻¹ (56% Sc and 43% F) and 1.36 from that at 155 cm⁻¹ (86% F). The lowest vibration that adds 0.1 or more is at 98 cm⁻¹ (80% F and 18% Bi), and adds 0.26. The polar vibrations' mean frequency, weighted by what each adds and taken over inverse squares, is 171 cm⁻¹.", "The lowest optical vibration's kinetic energy is 100% F, and the highest one's 100% F.", "The structure's symmetry forbids piezoelectricity."]}, "run_times": {"this_property": ["r²SCAN DFPT Γ-point phonons, permittivity and Born charges with their ground state (8 atoms, 4×4×4 k-mesh, further k-points of its own for the field's response): 18 s on 16 vCPUs (Intel Xeon)."]}}